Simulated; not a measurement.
{"material": "amorphous SiO₂/largely crystalline HfO₂ with an oxide layer of 50% C and 50% Sr", "family": "dipole layers between amorphous silica and largely crystalline hafnia", "design": {"dopant": "C", "codopant": "Sr", "share": 50}, "added_cations_1e14_per_cm2": {"C": 3.63, "Sr": 3.63}, "method": "Learned potentials made this structure. NEP89 quenched the two films, and PET-MAD relaxed them, and then, with every mass set to 25 u, melted the middle of the stack at 5000 K, held it at 3200 K for 4.5 ps, cooled it to 1400 K in 9 ps and then to 100 K, and relaxed it. r²SCAN at 500 eV (PAW, Γ point, dipole correction) then relaxed it for up to 12 steps, towards 0.12 eV/Å. Atoms tagged 0 stayed where the potentials put them, and those tagged 2 moved as one body. The undoped stacks' and crystalline oxides' values were calculated beforehand in the DFT code, with the same PAW files. A threshold shift is the vacuum step of a blank, which is the same stack with a layer of HfO₂, less this stack's. In trials with C alone, no chain of bonds joined the silica to the hafnia in 12 of 16 cells. The shift of such a cell is that of two separate faces with the oxide between them, and not of a bonded gate stack. About half of the carbon was free CO₂.", "check_against_measurements": "This method missed its check: for six elements, differences between mean shifts were 0.32 V off, where 0.25 was allowed and predicting no change gives 0.44. That supports a large change's direction, and not its size. The other quantities are unchecked. No measured shift was compared for C. Measured with Sr alone, in other stacks: the most negative of five caps of unknown dose (Kirsch et al., Applied Physics Letters, 2008), whose shifts were 0.25 to 0.6 V in size (Sivasubramani et al., VLSI Symposium 2007).", "limits": "There is no silicon channel, gate metal or fixed charge, and the layer was put at the interface by hand. The potentials have no explicit long-range electrostatics. PET-MAD's energies favour large dipoles more than r²SCAN's do, so it probably exaggerates differences between layers. The slab's free faces can set its gap. The melt's height is fixed by an assumed volume for each oxide, which the added thickness mostly repeats.", "note": "This is one small glass. Its step scatters from glass to glass by 0.6 to 1.2 V, depending on the layer, so only the mean of many is a prediction. A state's shares are as the DFT code divides it among the atoms, and another division would give other shares.", "zero_of_the_shifts": "The blank only adds HfO₂ to HfO₂, which should shift nothing, yet its vacuum step lies 0.26 ± 0.05 V from that of the stack with no layer, for an unknown cause. So the zero of these shifts is unsure by about that much, and those from the blank were mostly more negative than the measured ones.", "threshold_shift_of_all_cells_V": {"mean": -0.908, "standard_error": 0.102, "cells": 125, "mean_from_the_stack_with_no_layer": -0.639}, "r2SCAN": {"vacuum_step_hafnia_less_silica_eV": 0.196, "slab_gap_eV": 3.824, "highest_filled_state_shares": {"O": 0.95, "Si": 0.0, "Hf": 0.05, "C": 0.0, "Sr": 0.0}, "lowest_empty_state_shares": {"O": 0.68, "Si": 0.28, "Hf": 0.0, "C": 0.01, "Sr": 0.03}, "threshold_shift_V": -1.766, "largest_force_left_eV_per_angstrom": 0.09, "dopants": {"C": {"effective_coordination_number": 2.61, "oxygen_bond_angstrom": 1.247, "share_of_its_oxygens_on_Si": 0.09, "share_of_its_oxygens_on_Hf": 0.55}, "Sr": {"effective_coordination_number": 5.46, "oxygen_bond_angstrom": 2.542, "share_of_its_oxygens_on_Si": 0.43, "share_of_its_oxygens_on_Hf": 0.43}}, "Si_O_Si_bridges": 44, "oxygens_on_one_Si": 8, "O_O_bonds": 0}, "structure_from_the_learned_potentials": {"cell_angstrom": [10.5, 10.5, 30.0], "elements": "O Si Si O O Si Si O O Si O O O O O O Si Si O O O O O Si O O O O O Si O O Si Si Si O O O O O Si O Si O O Si O Si O O O O O O Si Si Si O Si O Si O O O O O Si Si Si O O O O O O O Hf O O Hf Hf O Hf O Hf O O Hf O O O Hf O O Hf O Hf O O Hf O O O O Hf O O O Hf Hf O O O Hf O Hf O Hf O O O Hf O Hf O Hf O O O Hf O O Hf O O Hf O Hf O O O Hf O O C O C O O O O Sr Sr O O C C Sr O O O Sr O O", "tags": "01110110100100100000110011110000010110001101001101000110001101001101100012212112121121211212222111121122221221122221211121122112121112212211212211111111111111111111", "positions_angstrom": [[3.617, 1.126, 7.543], [9.749, 5.074, 12.159], [9.172, 7.706, 12.589], [7.403, 9.827, 17.782], [2.63, 7.328, 5.716], [6.931, 6.015, 12.205], [3.467, 0.995, 11.196], [6.095, 4.151, 5.953], [10.276, 4.695, 16.89], [1.507, 3.139, 6.339], [9.418, 0.23, 6.17], [2.687, 10.179, 11.656], [2.141, 4.634, 6.1], [0.182, 6.115, 6.162], [6.182, 2.884, 10.306], [10.441, 2.784, 6.007], [6.279, 2.517, 6.144], [1.749, 6.162, 6.492], [7.219, 9.412, 7.022], [8.988, 1.961, 8.093], [4.716, 9.991, 13.295], [9.593, 9.046, 13.412], [2.459, 2.173, 5.442], [8.832, 9.543, 7.123], [7.571, 7.455, 12.685], [4.481, 8.416, 11.193], [7.376, 0.582, 9.879], [2.895, 7.991, 13.304], [9.32, 8.074, 6.727], [2.61, 7.685, 8.812], [4.846, 8.746, 6.483], [6.202, 2.205, 7.742], [6.778, 5.261, 6.944], [6.274, 1.318, 10.767], [9.443, 6.507, 7.098], [10.235, 3.614, 12.51], [9.53, 7.88, 11.004], [1.699, 2.822, 7.934], [9.465, 6.393, 8.73], [7.808, 2.2, 5.692], [6.308, 5.421, 15.144], [5.958, 6.3, 10.919], [3.26, 8.761, 6.26], [1.371, 7.856, 9.924], [5.09, 1.649, 5.427], [9.194, 1.832, 6.468], [2.582, 1.832, 10.072], [3.645, 9.053, 12.457], [9.324, 9.931, 8.621], [9.765, 1.28, 10.608], [3.969, 6.852, 9.126], [2.619, 8.9, 7.737], [6.53, 4.688, 8.444], [9.93, 6.362, 13.14], [5.144, 1.056, 13.385], [3.077, 2.262, 8.57], [6.088, 8.315, 7.389], [6.265, 6.781, 6.899], [10.446, 6.98, 10.008], [6.508, 1.234, 12.384], [3.602, 1.123, 5.912], [4.834, 0.664, 10.366], [8.343, 5.433, 6.599], [1.749, 6.509, 8.1], [8.177, 5.09, 11.678], [7.9, 5.644, 15.595], [5.746, 3.326, 8.82], [8.9, 0.815, 9.371], [5.159, 7.464, 10.122], [5.972, 8.356, 9.022], [3.092, 10.142, 5.409], [4.138, 3.494, 8.67], [6.812, 9.821, 20.946], [0.273, 7.919, 22.567], [0.322, 9.671, 24.522], [0.502, 9.661, 20.408], [1.688, 9.669, 23.047], [7.272, 2.15, 17.658], [8.746, 0.764, 19.444], [6.937, 2.662, 23.066], [7.906, 4.442, 20.29], [5.525, 0.917, 22.577], [1.162, 9.454, 18.342], [6.265, 3.881, 15.85], [9.528, 4.413, 24.158], [5.178, 8.318, 19.023], [8.38, 9.666, 24.587], [0.661, 4.446, 20.477], [1.439, 6.228, 20.963], [8.048, 4.412, 22.779], [2.689, 8.722, 17.247], [6.937, 6.163, 23.065], [3.123, 9.667, 24.581], [8.382, 6.166, 24.587], [1.688, 2.668, 23.044], [5.206, 6.397, 15.661], [6.571, 7.942, 20.301], [7.877, 4.75, 18.386], [8.43, 7.917, 19.621], [6.94, 9.664, 23.061], [2.76, 0.165, 19.028], [3.569, 0.997, 16.705], [5.567, 2.662, 24.538], [5.521, 4.412, 22.579], [1.686, 6.169, 23.047], [2.803, 7.919, 22.763], [9.52, 5.662, 20.492], [8.051, 7.914, 22.774], [9.527, 7.915, 24.157], [5.325, 2.192, 16.787], [6.81, 6.044, 20.942], [5.522, 7.908, 22.578], [8.381, 2.662, 24.591], [9.529, 0.916, 24.156], [5.567, 6.161, 24.538], [4.258, 9.72, 17.942], [0.271, 4.418, 22.566], [6.815, 1.017, 19.844], [10.076, 9.604, 17.182], [0.558, 7.568, 18.702], [0.324, 2.668, 24.523], [2.552, 2.014, 18.02], [6.891, 2.722, 20.84], [4.27, 4.416, 24.159], [5.566, 9.665, 24.528], [10.253, 7.595, 20.474], [1.367, 3.136, 16.552], [2.805, 0.917, 22.761], [9.55, 3.111, 20.372], [4.27, 7.915, 24.159], [5.296, 0.909, 18.619], [5.701, 9.651, 16.345], [10.485, 1.236, 20.403], [2.801, 4.421, 22.763], [0.323, 6.166, 24.524], [9.032, 0.768, 17.334], [0.276, 0.922, 22.565], [4.271, 0.915, 24.158], [0.509, 1.217, 18.395], [1.535, 2.593, 20.844], [8.054, 0.915, 22.771], [8.194, 3.852, 16.651], [3.124, 2.668, 24.574], [3.124, 6.169, 24.579], [6.918, 9.917, 16.576], [0.161, 5.541, 10.803], [0.07, 9.14, 14.459], [6.239, 5.29, 13.47], [2.924, 4.839, 13.894], [0.326, 8.1, 15.083], [3.032, 4.594, 11.592], [2.967, 7.099, 15.418], [9.128, 7.302, 17.114], [4.062, 3.266, 17.845], [9.218, 2.238, 15.942], [0.774, 3.992, 17.265], [2.992, 4.72, 12.742], [0.422, 3.2, 10.122], [1.249, 4.126, 18.49], [5.412, 1.654, 14.807], [3.949, 1.852, 12.496], [9.414, 1.403, 13.456], [7.746, 10.352, 15.702], [0.469, 10.306, 14.593]]}, "structure_after_r2SCAN": {"cell_angstrom": [10.5, 10.5, 30.0], "elements": "O Si Si O O Si Si O O Si O O O O O O Si Si O O O O O Si O O O O O Si O O Si Si Si O O O O O Si O Si O O Si O Si O O O O O O Si Si Si O Si O Si O O O O O Si Si Si O O O O O O O Hf O O Hf Hf O Hf O Hf O O Hf O O O Hf O O Hf O Hf O O Hf O O O O Hf O O O Hf Hf O O O Hf O Hf O Hf O O O Hf O Hf O Hf O O O Hf O O Hf O O Hf O Hf O O O Hf O O C O C O O O O Sr Sr O O C C Sr O O O Sr O O", "tags": "01110110100100100000110011110000010110001101001101000110001101001101100012212112121121211212222111121122221221122221211121122112121112212211212211111111111111111111", "positions_angstrom": [[3.617, 1.126, 7.543], [9.659, 5.165, 12.19], [9.056, 7.828, 12.494], [7.23, 10.266, 17.452], [2.63, 7.328, 5.716], [6.828, 6.099, 12.12], [3.474, 0.934, 11.121], [6.095, 4.151, 5.953], [10.114, 5.104, 16.4], [1.507, 3.139, 6.339], [9.418, 0.23, 6.17], [2.71, 10.108, 11.552], [2.141, 4.634, 6.1], [0.182, 6.115, 6.162], [6.181, 2.864, 10.294], [10.441, 2.784, 6.007], [6.279, 2.517, 6.144], [1.749, 6.162, 6.492], [7.219, 9.412, 7.022], [8.988, 1.961, 8.093], [4.649, 10.06, 13.289], [9.393, 9.19, 13.307], [2.459, 2.173, 5.442], [8.832, 9.543, 7.123], [7.458, 7.564, 12.506], [4.571, 8.39, 11.247], [7.402, 0.573, 9.864], [2.853, 7.983, 13.245], [9.32, 8.074, 6.727], [2.61, 7.685, 8.812], [4.846, 8.746, 6.483], [6.202, 2.205, 7.742], [6.778, 5.261, 6.944], [6.267, 1.288, 10.717], [9.443, 6.507, 7.098], [10.173, 3.72, 12.558], [9.495, 7.964, 10.926], [1.699, 2.822, 7.934], [9.465, 6.393, 8.73], [7.808, 2.2, 5.692], [6.051, 5.81, 14.963], [5.968, 6.245, 10.753], [3.26, 8.761, 6.26], [1.369, 7.856, 9.917], [5.09, 1.649, 5.427], [9.194, 1.832, 6.468], [2.573, 1.783, 10.034], [3.649, 9.043, 12.45], [9.324, 9.931, 8.621], [9.771, 1.338, 10.594], [3.969, 6.852, 9.126], [2.619, 8.9, 7.737], [6.53, 4.688, 8.444], [9.81, 6.505, 13.105], [5.094, 1.126, 13.323], [3.077, 2.262, 8.57], [6.088, 8.315, 7.389], [6.265, 6.781, 6.899], [10.424, 7.015, 10.001], [6.474, 1.205, 12.33], [3.602, 1.123, 5.912], [4.84, 0.632, 10.278], [8.343, 5.433, 6.599], [1.749, 6.509, 8.1], [8.076, 5.106, 11.773], [7.666, 6.037, 15.276], [5.746, 3.326, 8.82], [8.923, 0.835, 9.362], [5.158, 7.467, 10.105], [5.972, 8.356, 9.022], [3.092, 10.142, 5.409], [4.138, 3.494, 8.67], [6.658, 10.242, 20.539], [0.147, 8.375, 22.139], [0.195, 10.127, 24.093], [0.339, 10.092, 19.995], [1.561, 10.125, 22.618], [7.116, 2.58, 17.396], [8.581, 1.185, 19.14], [6.81, 3.118, 22.637], [7.775, 4.894, 19.913], [5.399, 1.373, 22.148], [0.985, 9.886, 17.937], [6.03, 4.29, 15.667], [9.402, 4.869, 23.729], [4.981, 8.731, 18.633], [8.254, 10.122, 24.159], [0.523, 4.906, 20.058], [1.309, 6.68, 20.526], [7.921, 4.868, 22.35], [2.523, 9.165, 16.867], [6.81, 6.619, 22.637], [2.997, 10.123, 24.153], [8.256, 6.622, 24.159], [1.561, 3.124, 22.616], [4.987, 6.801, 15.517], [6.406, 8.38, 19.887], [7.795, 5.226, 18.008], [8.276, 8.351, 19.214], [6.813, 10.12, 22.632], [2.573, 0.593, 18.672], [3.374, 1.486, 16.393], [5.44, 3.118, 24.109], [5.394, 4.868, 22.15], [1.56, 6.625, 22.618], [2.676, 8.375, 22.334], [9.384, 6.116, 20.1], [7.925, 8.37, 22.345], [9.4, 8.371, 23.728], [5.13, 2.62, 16.565], [6.676, 6.493, 20.524], [5.396, 8.364, 22.15], [8.255, 3.118, 24.162], [9.402, 1.372, 23.728], [5.441, 6.617, 24.109], [4.076, 10.149, 17.582], [0.145, 4.874, 22.137], [6.644, 1.465, 19.505], [9.887, 10.03, 16.787], [0.4, 7.994, 18.285], [0.197, 3.124, 24.094], [2.349, 2.477, 17.744], [6.748, 3.188, 20.443], [4.143, 4.872, 23.731], [5.44, 10.121, 24.1], [10.109, 8.043, 20.072], [1.229, 3.545, 16.138], [2.678, 1.373, 22.332], [9.412, 3.556, 19.992], [4.143, 8.371, 23.731], [5.112, 1.32, 18.294], [5.54, 10.086, 16.009], [10.325, 1.685, 20.032], [2.674, 4.877, 22.335], [0.196, 6.622, 24.095], [8.865, 1.187, 17.048], [0.149, 1.378, 22.137], [4.145, 1.371, 23.729], [0.313, 1.645, 18.008], [1.414, 3.035, 20.372], [7.927, 1.371, 22.342], [8.021, 4.258, 16.322], [2.998, 3.124, 24.145], [2.998, 6.625, 24.15], [6.759, 10.34, 16.236], [0.078, 5.595, 10.83], [0.011, 9.357, 14.211], [5.922, 5.553, 13.32], [2.847, 4.861, 13.899], [0.297, 8.36, 14.889], [2.762, 4.513, 11.605], [2.67, 7.236, 15.412], [8.924, 7.708, 16.783], [3.863, 3.712, 17.617], [9.034, 2.628, 15.639], [0.599, 4.402, 16.814], [2.813, 4.693, 12.755], [0.544, 3.238, 10.313], [1.028, 4.555, 18.054], [5.367, 1.943, 14.624], [3.911, 1.856, 12.378], [9.12, 1.517, 13.348], [7.595, 10.752, 15.353], [0.447, 10.51, 14.19]]}, "run_times": ["melt and quench of 2 cells with the learned potential PET-MAD, 64 runs (164 atoms): 3,120 to 6,365 s each on 4 vCPUs (AMD EPYC, Intel Xeon).", "r²SCAN relaxation, 126 runs (164 atoms): 110 to 1,113 s each on 16 vCPUs (AMD EPYC, Intel Xeon).", "HSE06 single point, 4 runs (164 atoms): 417 to 576 s each on 16 vCPUs (AMD EPYC)."]}